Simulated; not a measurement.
{"formula": "SrPdTe", "space_group": "P6_3/mmc", "property": "orbital make-up of the electronic states", "method": {"name": "r²SCAN+rVV10, with Löwdin's projections of the states", "program": "our DFT code", "known_error": "In our tests on 61 crystals, our DFT code and VASP agreed within 0.05 eV on a centre and 1 point on a share nine times in ten, but another choice of orbitals often changes a share by 10 to 60% of itself, and typically moves a centre by 0.1 eV, or by 0.3 for an early metal's d and 0.7 for a metal's p."}, "notes": ["Our DFT code projects the states on free atoms' orbitals, made orthogonal by Löwdin's method, and our own script averages over energy, so counts and shares are approximate.", "A shell's centre is the mean energy of the middle 80% of its filled states, over all its element's atoms, and its marks are the means around their 10% and 90% points. Its count includes its share of the bonds, so a formally empty shell has one too.", "Energies are from the valence-band top, and states are counted down to −12 eV, or −17 for Te 5s and Te 5p. A shell may have gaps between its marks, so its centre is a mean and needn't be a level. Weight in a distant band can pull a mark far out, and the centre too.", "The shares of the highest filled and the lowest empty state are means over any states that are degenerate with them. Those within 0.3 eV can differ, since a flatter band nearby can outweigh that state.", "The rest of the states lies in shells that aren't named, such as most elements' outer s, or in no orbital, as between the atoms. At the lowest empty state it is so large that the named shells are a poor description. Most metals' empty p shells aren't projected on, so their neighbours' counts and shares take in part of that weight.", "The empty d shell of Sr is projected on for the shares, and not for the counts.", "The d shell of Sr is wide enough to take in part of the neighbours' states, so its weight in the filled states can be too high.", "These states are calculated without spin–orbit coupling, which would split Te 5p, and could mix or swap the make-up of the band edges.", "The remaining notes are on the crystal's structure and ground state.", "Without spin–orbit coupling, a narrow gap in r²SCAN+rVV10 of a compound of Sb, Te, Hg or Tl can be too wide as well as too narrow.", "With spin–orbit coupling a gap in r²SCAN+rVV10 is usually too narrow, so it needn't be nearer the real one than the gap without."], "values": {"filled_shells": {"Pd 4d": {"electrons_per_atom": 9.6, "centre_eV": -3.23, "lower_mark_eV": -5.0, "upper_mark_eV": -2.0}, "Te 5s": {"electrons_per_atom": 1.7, "centre_eV": -12.66, "lower_mark_eV": -12.9, "upper_mark_eV": -10.2}, "Te 5p": {"electrons_per_atom": 4.9, "centre_eV": -4.24, "lower_mark_eV": -5.9, "upper_mark_eV": -1.7}}, "shares_within_0.3_eV_of_the_valence_band_top_percent": {"Te 5p": 48, "Pd 4d": 40, "Sr 4d": 6, "the rest": 5}, "shares_within_0.3_eV_of_the_conduction_band_bottom_percent": {"Sr 4d": 57, "Te 5s": 7, "Te 5p": 5, "Pd 4d": 2, "the rest": 29}, "shares_of_the_highest_filled_state_percent": {"Te 5p": 55, "Pd 4d": 40, "the rest": 5}, "shares_of_the_lowest_empty_state_percent": {"Te 5s": 36, "Sr 4d": 14, "Pd 4d": 2, "the rest": 48}}, "structure": {"cell": {"a": 4.63, "c": 8.432}, "sites": [["Sr", "2a", 0, 0, 0], ["Pd", "2c", "1/3", "2/3", 0.25], ["Te", "2d", "1/3", "2/3", 0.75]], "relaxed_in": "r²SCAN+rVV10", "starting_structure": "a calculated one from the Alexandria database"}, "ground_state": {"method": "r²SCAN+rVV10", "program": "our DFT code", "energy_above_hull_meV_per_atom": 67, "magnetic_order": "none"}, "run_times": {"this_property": ["Our DFT code, r²SCAN+rVV10 single point with density of states, 2 runs (6 atoms, 196 k-points, 1,372-point k-mesh for the density of states): 9 s each on 16 vCPUs (AMD EPYC).", "Of these, the runs added for the analysis of the shells (methods run: r²SCAN+rVV10) used 2.4 vCPU-minutes.", "Of these, the runs added for the analysis of the band edges (methods run: r²SCAN+rVV10) used 2.4 vCPU-minutes.", "A calculation may also rest on runs that weren't added for it."]}}